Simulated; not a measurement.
{"formula": "MnInO3", "space_group": "P-1", "property": "magnetic ordering temperature, exchange couplings and magnons", "method": {"name": "r²SCAN+U (U = 1.7 eV on Mn) fit to collinear orders' energies, with a classical Monte Carlo", "program": "The DFT code and UppASD 6.0.2", "known_error": "On oxides and fluorides with a U it was mostly too low, and came within a quarter of the measured ordering temperature for 7 of 9 in our first test but only 1 of 11 in a second, where it gave 0.1 to 2 times the measured one, and it was far too high for a ferromagnetic iodide."}, "notes": ["These values belong to the calculated collinear order, which may well not be the real one, and another order would have others.", "The couplings are from the energies of collinear orders, with the relaxed crystal held. 26 runs were made, in cells of up to 20 atoms. The k-meshes have 40 to 80 points.", "The model leaves out anisotropy, which can hold a collinear order against a small gain.", "The Curie–Weiss temperature is much rougher than an ordering temperature, and can have the wrong sign where couplings compete.", "A coupling's neighbours are the number of such pairs that an atom of its first site has, on average.", "With the same couplings, quantum spins S would have mean-field and Curie–Weiss temperatures (S + 1)/S times as large as these classical ones.", "With a U the couplings and magnons may still be too strong. Classical spins order too low, which can hide that in the temperature.", "The remaining notes are on the crystal's structure and ground state.", "Another structure of this formula, one from the Materials Project in space group P6_3cm, lies 55 meV per atom below the crystal.", "In our tests on oxides, the gap in r²SCAN with a U missed measured ones by 0.5 eV on average, and was about as often too wide as too narrow.", "r²SCAN+U can choose the wrong magnetic order, or give one to a crystal that really has none."], "caution": "Some of these results are doubtful; see the notes after them.", "values": {"neel_temperature_K": null, "mean_field_temperature_K": null, "curie_weiss_temperature_K": -30, "model_keeps_the_order": false, "magnon_bandwidth_meV": null, "mean_spins_with_what_they_induce_μB": {"Mn": 4.0}, "chief_couplings": [{"pair": "Mn–Mn", "distance_Å": 2.99, "neighbours": 1, "spins": "opposed", "J_meV": -7.39}, {"pair": "Mn–Mn", "distance_Å": 3.14, "neighbours": 1, "spins": "opposed", "J_meV": 1.26}, {"pair": "Mn–Mn", "distance_Å": 3.18, "neighbours": 1, "spins": "opposed", "J_meV": -2.34}, {"pair": "Mn–Mn", "distance_Å": 4.32, "neighbours": 1, "spins": "opposed", "J_meV": -0.39}, {"pair": "Mn–Mn", "distance_Å": 5.15, "neighbours": 2, "spins": "parallel", "J_meV": 0.09}, {"pair": "Mn–Mn", "distance_Å": 5.3, "neighbours": 2, "spins": "parallel", "J_meV": 0.14}, {"pair": "Mn–Mn", "distance_Å": 5.52, "neighbours": 2, "spins": "parallel", "J_meV": 0.46}, {"pair": "Mn–Mn", "distance_Å": 5.52, "neighbours": 2, "spins": "parallel", "J_meV": -0.4}, {"pair": "Mn–Mn", "distance_Å": 5.58, "neighbours": 2, "spins": "parallel", "J_meV": 0.39}, {"pair": "Mn–Mn", "distance_Å": 5.8, "neighbours": 1, "spins": "opposed", "J_meV": 0.36}, {"pair": "Mn–Mn", "distance_Å": 5.86, "neighbours": 2, "spins": "parallel", "J_meV": 0.16}, {"pair": "Mn–Mn", "distance_Å": 5.94, "neighbours": 1, "spins": "opposed", "J_meV": -1.44}, {"pair": "Mn–Mn", "distance_Å": 5.98, "neighbours": 1, "spins": "opposed", "J_meV": -0.61}, {"pair": "Mn–Mn", "distance_Å": 6.28, "neighbours": 1, "spins": "opposed", "J_meV": 1.07}, {"pair": "Mn–Mn", "distance_Å": 7.49, "neighbours": 2, "spins": "parallel", "J_meV": 0.02}]}, "structure": {"cell": {"a": 5.153, "b": 5.301, "c": 5.519, "alpha": 62.06, "beta": 89.14, "gamma": 63.72}, "sites": [["Mn", "2i", 0.1483, 0.2001, 0.4549], ["In", "2i", 0.3575, 0.7776, 0.0812], ["O", "2i", 0.0439, 0.012, 0.2672], ["O", "2i", 0.2443, 0.292, 0.7319], ["O", "2i", 0.4147, 0.3089, 0.2419]], "relaxed_in": "r²SCAN+U (U = 1.7 eV on Mn)", "starting_structure": "a calculated one from the Alexandria database"}, "ground_state": {"method": "r²SCAN+U", "program": "dft", "energy_above_hull_meV_per_atom": 55, "magnetic_order": "antiferromagnetic"}, "notes_on_the_results": {"notes": ["They are fitted to E = −Σ J e·e over pairs of unit vectors, so a positive J favours parallel spins. There are 15 couplings, out to 7.5 Å, which take in those of longer bonds. The fit has no separate term for 8 bonds within that reach, the shortest at 6.13 Å, so their couplings are either missing or taken in by others. The fit misses the energies by 0.01 meV per spin, where those energies span 12 meV per spin.", "All of one atom's couplings add up to: Mn +11.2 meV. In such a sum each counts as positive where it favours this order. In the model, parallel spins lie 9.5 meV per spin above this order, with the structure held.", "Cooled in UppASD, the model ends in a spiral or canted state, 0.76 meV per spin below this order. That gain is 12.0% of the cooled state's energy. In that state the Mn–Mn pairs at 3.14 Å that are opposed in this order have a mean cosine of +0.26, and the Mn–Mn pairs at 5.52 Å that are parallel in this order have a mean cosine of −0.06.", "In a classical Monte Carlo (UppASD) the cooled state orders at 22 K, against 49 K in mean field. Since that state isn't the collinear order that was calculated, neither of its temperatures is given as a value."]}, "run_times": {"this_property": ["r²SCAN+U single point, 2 runs (10 atoms, 80 k-points, spin-polarised): 15 to 17 s each on 4 vCPUs (AMD EPYC).", "r²SCAN+U single point, 24 runs (20 atoms, spin-polarised): from 4 s to 27 s (both of those: 40 k-points) on 16 vCPUs, summing to 3.3 min.", "UppASD, classical Heisenberg Monte Carlo temperature scan with the model's ground state (2 spins and 22 couplings per cell, supercells of some thousands of spins): 30 s on 16 vCPUs (AMD EPYC).", "Together these used 63 vCPU-minutes."]}}